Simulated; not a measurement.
{"formula": "Sr3CaF8", "space_group": "I4/mmm", "property": "electronic permittivity and Born charges", "method": {"name": "HSE06 perturbation theory, with the ions held, on the structure from r²SCAN", "program": "dft", "known_error": "In our tests of HSE06 on 19 crystals without moments, the electronic permittivity was typically 2% from the measured one, and at worst 35% too low."}, "notes": ["The indices and the reflectance, at normal incidence, hold well below the gap and above the vibrations, and the polarisability is by Clausius and Mossotti's relation.", "Tensors have x along a and y in the plane of a and b, and a Born tensor is that of the atom at its site's listed position, with a row for each direction of the field. An element's sites are numbered in the structure's order.", "The structure's stability wasn't tested in HSE06.", "The remaining notes are on the crystal's structure and ground state.", "The gap of a halide in r²SCAN is typically 25 to 35% too narrow, by our tests."], "structure": {"cell": {"a": 5.707, "c": 11.401}, "sites": [["Sr", "2a", 0, 0, 0], ["Sr", "4d", 0, 0.5, 0.25], ["Ca", "2b", 0, 0, 0.5], ["F", "16m", 0.243, 0.243, 0.3781]], "relaxed_in": "r²SCAN", "starting_structure": "a calculated one from the Alexandria database"}, "values": {"electronic_permittivity": 2.11, "refractive_index": 1.45, "principal_refractive_indices": [1.452, 1.452, 1.452], "birefringence": 0.0, "reflectance_below_the_gap": 0.034, "electronic_polarisability_Å3_per_formula_unit": 11.9, "electronic_permittivity_tensor": [[2.11, 0, 0], [0, 2.11, 0], [0, 0, 2.11]], "born_charges_e": [{"site": "Sr1", "mean": 2.39, "tensor": [[2.42, 0, 0], [0, 2.42, 0], [0, 0, 2.35]]}, {"site": "Sr2", "mean": 2.39, "tensor": [[2.38, 0, 0], [0, 2.38, 0], [0, 0, 2.41]]}, {"site": "Ca", "mean": 2.35}, {"site": "F", "mean": -1.19, "tensor": [[-1.19, 0, -0.01], [0, -1.19, -0.01], [0, 0, -1.19]]}]}, "ground_state": {"method": "r²SCAN", "program": "dft", "energy_above_hull_meV_per_atom": 10, "magnetic_order": "none"}, "run_times": {"this_property": ["HSE06 single point (12 atoms, 16 k-points): 10 s on 16 vCPUs (Intel Xeon).", "HSE06 DFPT permittivity and Born charges with their ground state (12 atoms, 16 k-points, further k-points of its own for the field's response): 35 s on 16 vCPUs (Intel Xeon).", "Together these used 12 vCPU-minutes."]}}